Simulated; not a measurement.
{"formula": "CuAu5Ge", "space_group": "C2/c", "property": "Mössbauer parameters", "of": {"nucleus": "197Au"}, "method": {"name": "r²SCAN", "program": "dft", "known_error": "Those of linear gold(I) were 11 to 38% too small, and those of square-planar gold(III) up to 1.9 mm/s off, most of all where the measured one is near zero."}, "notes": ["Spin–orbit coupling is left out, which can move the gradients at and beside Au. In our tests it moved some heavy elements' by next to nothing, and Bi's in Bi₂Se₃ by over half."], "caution": "Some of these results are doubtful; see the notes after them.", "values": {"sites": {"Au1": {"isomer_shift_mm_per_s": null, "quadrupole_splitting_mm_per_s": 0.51, "Vzz_1e21_V_per_m2": 4.82, "asymmetry": 0.14, "Vzz_axis": "along b (towards a neighbouring Ge)"}, "Au2": {"isomer_shift_mm_per_s": null, "quadrupole_splitting_mm_per_s": 0.72, "Vzz_1e21_V_per_m2": 6.51, "asymmetry": 0.49, "Vzz_axis": "towards a neighbouring Au"}, "Au3": {"isomer_shift_mm_per_s": null, "quadrupole_splitting_mm_per_s": -0.75, "Vzz_1e21_V_per_m2": -6.93, "asymmetry": 0.35, "Vzz_axis": "at 40° to its shortest bond (to Ge)"}}}, "structure": {"cell": {"a": 10.503, "b": 5.454, "c": 8.793, "beta": 103.85}, "sites": [["Cu", "4a", 0, 0, 0], ["Au", "4e", 0, 0.2835, 0.25], ["Au", "8f", 0.1386, 0.4011, 0.0053], ["Au", "8f", 0.2254, 0.1728, 0.6752], ["Ge", "4e", 0, 0.7929, 0.25]], "relaxed_in": "r²SCAN", "starting_structure": "a calculated one from the Alexandria database"}, "ground_state": {"method": "r²SCAN", "program": "dft", "energy_above_hull_meV_per_atom": 89, "magnetic_order": "none"}, "notes_on_the_results": {"notes": ["The parameters are for atoms at rest. Velocities are for the γ ray of 77.3 keV. The splitting has the sign of eQVzz, for the ground level's tabulated quadrupole moment Q of +547 mb (Stone, IAEA, INDC(NDS)-0833, 2021). A site's number counts its element's sites in the structure's order.", "At Au1 the isomer shift comes out as +1.15 mm/s.", "At Au1, a coarser mesh of k-points changes the quadrupole splitting by 0.03 mm/s.", "At Au2 the isomer shift comes out as +0.71 mm/s.", "At Au3 the isomer shift comes out as +1.03 mm/s.", "By Löwdin's projections in the DFT code, Au1's d orbitals hold 9.71 electrons, and dxy + dx²−y² − (dxz + dyz)/2 − dz² is +0.08, with z along the axis of Vzz; Au2's d orbitals hold 9.73 electrons, and dxy + dx²−y² − (dxz + dyz)/2 − dz² is −0.06, with z along the axis of Vzz; Au3's d orbitals hold 9.73 electrons, and dxy + dx²−y² − (dxz + dyz)/2 − dz² is +0.04, with z along the axis of Vzz. These counts move charge from anions to cations, so they compare only between sites with like neighbours, and to about 0.03 electron. A positive imbalance makes Vzz more positive, but uneven p orbitals, which aren't counted, often outweigh it.", "The isomer shift is against a source in Pt, from the density at the nucleus by a straight line that is fitted to the measured shifts of 12 sites. It misses those by nearly a fifth of their range, so the shift isn't given as a value."]}, "run_times": {"this_property": ["r²SCAN single point with electric field gradients (14 atoms, 810 k-points): 49 s on 16 vCPUs (Intel Xeon).", "r²SCAN single point with electric field gradients on a coarser k-mesh as a check (14 atoms, 405 k-points): 2.8 min on 4 vCPUs (Intel Xeon).", "r²SCAN single point (14 atoms, 384 k-points): 58 s on 16 vCPUs (Intel Xeon).", "Together these used 40 vCPU-minutes."]}}